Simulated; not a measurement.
{"formula": "Li3HoEr2Te6", "space_group": "C2/m", "property": "relaxed structure and formation energy", "method": {"name": "r²SCAN+rVV10", "program": "our DFT code"}, "notes": ["A learned potential took the relaxation's first steps, and DFT finished it. No distortion of lower symmetry was looked for, except any that an order of spins or orbitals brings, so the crystal may be unstable against one.", "The values with spin–orbit coupling rest on a further run, with no atom moved. All the others leave it out. In our tests on six compounds, our DFT code and VASP differed by 0.01 eV per atom on average in the coupling's effect on the formation energy.", "The hull is built from a list of measured and predicted phases of these elements, in the same method. Most of those were relaxed by a learned potential and then loosely by DFT, which in a few left the potential's cell as it was.", "A label such as Li1 counts that element's sites, in the structure's order.", "The formation energy is relative to bcc Li, hcp Ho (taken without spin, though weak 5d moments would lower that metal by about 20 meV per atom in r²SCAN with 4f frozen), hcp Er (taken without spin, though weak 5d moments would lower that metal by about 20 meV per atom in r²SCAN with 4f frozen) and trigonal Te.", "Our list of phases has no other structure of this formula, so none was compared.", "Ho and Er are calculated as trivalent, with their 4f electrons held in the core, so those moments and levels are left out. Their PAW files are pslibrary's, regenerated with an added f projector that was set by agreement with VASP.", "Holding 4f in the core leaves false steps in formation energy from one lanthanide to the next. The energy above the hull mostly cancels these steps. A frozen 4f shell overstates the lanthanides' contraction. In our r²SCAN tests against measured cells, insulators' volumes were typically 2% too large with Pr or Nd and 1 to 2% too small with Dy to Tm, against 0.5% too large with Y, La or Lu.", "The gap in r²SCAN+rVV10 is typically 20 to 30% too narrow, by our tests.", "With spin–orbit coupling a gap in r²SCAN+rVV10 is usually too narrow, so it needn't be nearer the real one than the gap without.", "Its values with spin–orbit coupling are our DFT code's without it, plus the changes that VASP finds in r²SCAN, since our DFT code can't add it with our PAW files that hold 4f electrons in the core."], "structure": {"cell": {"a": 7.427, "b": 12.864, "c": 7.424, "beta": 109.44}, "sites": [["Li", "2a", 0, 0, 0], ["Li", "4g", 0, 0.3333, 0], ["Ho", "2d", 0, 0.5, 0.5], ["Er", "4h", 0, 0.1667, 0.5], ["Te", "4i", 0.2499, 0, 0.7532], ["Te", "8j", 0.2486, 0.1671, 0.2469]], "relaxed_in": "r²SCAN+rVV10", "before_relaxation": {"source": "a calculated one from the Alexandria database", "space_group": "C2/m", "cell": {"a": 7.48, "b": 12.957, "c": 7.48, "beta": 109.48}, "sites": [["Li", "2a", 0, 0, 0], ["Li", "4g", 0, 0.3333, 0], ["Ho", "2d", 0, 0.5, 0.5], ["Er", "4h", 0, 0.1667, 0.5], ["Te", "4i", 0.2504, 0, 0.7538], ["Te", "8j", 0.2483, 0.1671, 0.2463]]}}, "values": {"formation_energy_eV_per_atom": -1.513, "energy_above_hull_meV_per_atom": 0, "band_gap_eV": 1.27, "gap_is_direct": false, "least_direct_gap_eV": 1.92, "density_g_per_cm3": 6.38, "volume_Å3_per_atom": 27.87, "magnetic_order_without_4f_moments": "none", "formation_energy_with_spin_orbit_eV_per_atom": -1.499, "band_gap_with_spin_orbit_eV": 0.97, "least_direct_gap_with_spin_orbit_eV": 1.8, "dimensions_of_bonding": 3, "is_polar": false, "nearest_neighbours_Å": {"Li–Te": 3.01, "Er–Te": 3.04, "Ho–Te": 3.05}, "neighbours": {"Li1": "6 Te (2 at 3.01 and 4 at 3.02 Å) [LiTe₆ octahedron]", "Li2": "6 Te (2 at 3.01 and 4 at 3.02 Å) [LiTe₆ octahedron]", "Ho": "6 Te at 3.05 Å [HoTe₆ octahedron]", "Er": "6 Te at 3.04 Å [ErTe₆ octahedron]", "Te1": "3 Li (1 at 3.01 and 2 at 3.02 Å), 2 Er at 3.04 Å and 1 Ho at 3.05 Å", "Te2": "3 Li (1 at 3.01 and 2 at 3.02 Å), 2 Er at 3.04 Å and 1 Ho at 3.05 Å"}, "lowest_mixture_of_other_formulas": [{"formula": "LiErTe2", "space_group": "R-3m", "share_of_atoms": 0.667, "formation_energy_eV_per_atom": -1.51, "structure_is_by_analogy": true}, {"formula": "LiHoTe2", "space_group": "R-3m", "share_of_atoms": 0.333, "formation_energy_eV_per_atom": -1.518, "structure_is_by_analogy": true}], "energy_above_that_mixture_meV_per_atom": 0}, "notes_on_the_results": {"notes": ["Through its 6 Te, each Li shares edges with 6 Li, 2 Ho and 4 Er, and corners with 2 Ho and 4 Er. Through its 6 Te, Ho shares edges with 6 Li and 6 Er, and corners with 6 Li. Through its 6 Te, Er shares edges with 6 Li, 3 Ho and 3 Er, and corners with 6 Li.", "No moments survive from a start with parallel spins.", "The band gap is indirect, from Γ to the zone-boundary point k = (0.5, 0.5, −0.5). The least direct gap lies at a point near k = (0, 0.74, 0). Here k is in the reciprocal axes of the conventional cell.", "In VASP's r²SCAN, the gap with spin–orbit coupling is 1.00 eV, against 1.30 eV without it. Its band edges weren't searched for again with spin–orbit coupling, so its gap with that may be too wide."], "on_the_method": {"known_error": "On compounds with a large volume per atom in our tests, it missed measured formation enthalpies by 0.06 eV per atom and volumes by 1.7% on average. Its competing phases and elements may have used any of our builds. Put on one zero, their energies agreed within 0.13 meV per atom in nine of ten, but about one magnetic run in fifty ended in another state."}}, "run_times": {"relaxation_and_ground_state": ["The learned potential PET-OMat, first guess at the structure, which DFT may not use (12 atoms): 5 s on 4 vCPUs (AMD EPYC).", "Our DFT code, r²SCAN+rVV10 single point (12 atoms, 3×3×3 k-mesh, spin-polarised): 34 s on 4 vCPUs (Intel Xeon).", "Our DFT code, r²SCAN+rVV10 single point (12 atoms, 5×5×5 k-mesh): 19 s on 16 vCPUs (Intel Xeon).", "Our DFT code, r²SCAN+rVV10 relaxation (12 atoms, 3×3×3 k-mesh, 5 steps): 5 s on 16 vCPUs (AMD EPYC).", "Our DFT code, r²SCAN+rVV10 single point with band energies (12 atoms, 3×3×3 k-mesh, bands at 77 k-points): 9 s on 16 vCPUs (Intel Xeon).", "Our DFT code, r²SCAN+rVV10 single point with band energies, 2 runs (12 atoms, 3×3×3 k-mesh): 11 s (bands at 28 k-points) and 28 s (bands at 10 k-points) on 4 vCPUs (Intel Xeon)."]}}